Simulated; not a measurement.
{"formula": "YO(OH)", "space_group": "P2_1/m", "property": "band gap under pressure", "method": {"name": "r²SCAN, from cells of slightly less and more volume with the shape and atoms relaxed, at 0 K", "program": "dft", "known_error": "In our tests of r²SCAN on nine mostly stiff crystals without moments, the gap's dE/d ln V was on average 1.0 eV from the measured one and its dE/dP 7 meV per GPa, though a soft crystal's error per GPa can be many times that."}, "notes": ["The remaining notes are on the crystal's structure and ground state.", "The gap in r²SCAN is typically 20 to 30% too narrow, by our tests."], "caution": "The crystal's structure or ground state is in some doubt; see the notes after the results.", "structure": {"cell": {"a": 4.302, "b": 3.639, "c": 5.965, "beta": 108.96}, "sites": [["Y", "2e", 0.1681, 0.25, 0.3111], ["O", "2e", 0.734, 0.25, 0.4493], ["O", "2e", 0.7497, 0.25, 0.9381], ["H", "2e", 0.5198, 0.25, 0.9219]], "relaxed_in": "r²SCAN", "starting_structure": "a calculated one from the Materials Project"}, "values": {"gap_slope_with_pressure_meV_per_GPa": 29.0, "gap_slope_with_log_volume_eV": -3.36, "least_direct_gap_slope_with_log_volume_eV": -3.43, "hydrostatic_bulk_modulus_GPa": 116}, "ground_state": {"method": "r²SCAN", "program": "dft", "energy_above_hull_meV_per_atom": 0, "band_gap_eV": 4.78, "magnetic_order": "none"}, "notes_on_the_results": {"notes": ["With 2% less and more volume (steps of 0.02 in ln V), and the shape and atoms relaxed, the pressure changes by +2.41 and −2.22 GPa, which is a bulk modulus of 116 GPa. Each 1% of volume changes a by 0.30%, b by 0.39% and c by 0.33%, and the angles too.", "The r²SCAN gap changes by +67 meV when squeezed and by −67 meV when stretched, so dE/d ln V is −3.36 eV and dE/dP is 29.0 meV per GPa.", "The least direct gap changes by +68 meV when squeezed and by −69 meV when stretched, so its dE/d ln V is −3.43 eV and its dE/dP is 29.6 meV per GPa.", "The remaining notes are on the crystal's structure and ground state.", "Learned potentials relaxed some other structures of this formula and put them higher, and DFT didn't calculate them, so one may still be lower."]}, "run_times": {"this_property": ["r²SCAN relaxation in a fixed cell, 7 runs (8 atoms, 440 k-points): from 7 s (2 steps) to 10 s (6 steps) on 16 vCPUs (AMD EPYC), summing to 62 s.", "r²SCAN single point with band energies, 3 runs (8 atoms, 96 k-points, bands at 100 k-points): 7 to 8 s each on 4 vCPUs (AMD EPYC), summing to 22 s.", "Together these used 18 vCPU-minutes."]}}